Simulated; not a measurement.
{"formula": "Ba2SrMg2In2", "space_group": "R-3m", "property": "optical response and colour of a metal", "method": {"name": "r²SCAN", "program": "dft", "known_error": "In our tests on 21 metals, its reflectance near 633 nm missed the measured one by 4 percentage points in the median, but by 19 to 28 in copper, TiN and AuAl₂, and in an earlier test by 38 in VN."}, "notes": ["The spectrum is that of independent particles, without local fields or spin–orbit coupling. The free electrons' damping isn't calculated, but taken as 0.1 eV. The transitions between bands are smeared by 0.1 eV, and their lifetimes, which would smooth peaks and dips, are left out.", "A reflectance is a flat surface's at normal incidence, and the colour is that of its mirror reflection in daylight. They and ε are means over polarisations. The film is free-standing and has that mean ε, and the sunlight is AM1.5G. The sphere is far smaller than the wavelength, and a value for a range is a mean over photon energy. The dip is the lowest clear local minimum from 390 to 750 nm, and its place is only rough.", "The lowest plasmon is taken as the first energy at which ε₁ rises through zero with an ε₂ under 2, or under 5 if that zero is sharp. The strongest peak of energy loss can lie far higher. Over 8 eV ε₁ often grazes zero, so the plasmon can be many eV wide, and another zero could have counted. Its energy hasn't been tested against measurement."], "caution": "The crystal's structure or ground state is in some doubt; see the notes after the results.", "values": {"unscreened_plasma_energy_of_free_electrons_eV": 1.24, "least_unscreened_plasma_energy_over_polarisations_eV": 1.11, "polarisation_of_plasmon_and_onset": "across c", "lowest_plasmon_eV": 9.7, "interband_onset_eV": null, "reflectance_percent": {"450 nm": 51, "550 nm": 56, "633 nm": 59, "650 nm": 59}, "permittivity_at_633_nm": {"ε1": -5.8, "ε2": 18}, "dip_in_reflectance": {"wavelength_nm": 440, "reflectance_percent": 50}, "interband_ε2": {"0.5 eV": 36, "0.75 eV": 29, "1 eV": 36, "1.25 eV": 34, "1.5 eV": 26, "2 eV": 17, "3 eV": 11, "5 eV": 2.5}, "plasmonic_quality_−ε1/ε2_at_633_nm": 0.32, "colour_CIELAB": {"L*": 79, "a*": 0, "b*": 4, "C*": 4}, "sunlight_absorbed_by_an_opaque_piece_percent": 43, "daylight_through_a_10_nm_film_percent": 28, "width_of_hyperbolic_range_eV": 0.0, "absorption_of_a_small_sphere_in_water_um2_per_um3": {"400 to 700 nm": 20, "700 to 1350 nm": 4.8}, "mean_interband_ε2_from_800_to_2500_nm": 32}, "structure": {"cell": {"a": 5.258, "c": 30.831}, "sites": [["Ba", "6c", 0, 0, 0.1271], ["Sr", "3a", 0, 0, 0], ["Mg", "6c", 0, 0, 0.3894], ["In", "6c", 0, 0, 0.2653]], "relaxed_in": "r²SCAN", "starting_structure": "a calculated one from the Alexandria database"}, "ground_state": {"method": "r²SCAN", "program": "dft", "energy_above_hull_meV_per_atom": 44, "magnetic_order": "none"}, "notes_on_the_results": {"notes": ["The free electrons' plasma energy is 1.24 eV (1.3 across c and 1.1 along c). The plasmon is given for light polarised across c, where the crystal conducts best. That polarisation's ε₁ first rises through zero at 0.13 eV, but with an ε₂ of 61 that is too damped to count as a plasmon. The lowest zero that is sharp, or has little loss, is the plasmon at 9.70 eV.", "Up to 8 eV, the mean ε₂ of the transitions between bands has local peaks of 37 at 0.5 eV and 39 at 1.0 eV. For light polarised across c, the ε₂ of the transitions between bands is already over 1 at 0.3 eV, the lowest energy that is looked at, so no onset is given. A clear window, in which it stays under 1 just above the plasmon, is looked for only where the plasmon lies under 5 eV.", "At 633 nm, depending on the polarisation, it reflects 62% across c and 54% along c, a contrast of 8 points.", "The absorption of a small sphere of it in water has no strong, clear peak between 0.5 and 5 eV, but rises to 192 μm² per μm³ by 5 eV. The sphere's plasmon needs ε₁ near −3.5 and a small ε₂.", "From 1.26 eV to 1.65 eV, ε₁ is negative for one polarisation and positive for another. But to count as hyperbolic it has to be larger in size than ε₂ in both, and no such range is 0.05 eV wide. Within that stretch it comes nearest at 1.56 eV, where ε is 1.5 + 26i across c and −2.8 + 23i along c.", "The remaining notes are on the crystal's structure and ground state.", "Started from a learned potential's guess instead, DFT relaxes the crystal into another form, with space group R-3m and 39.23 Å³ per atom, which is 6 meV per atom lower, and which the energy above the hull doesn't count."]}, "run_times": {"this_property": ["r²SCAN single point with independent-particle optics (7 atoms, 256 k-points, 119 bands, k·p interpolation between the k-points): 70 s on 4 vCPUs (AMD EPYC)."]}}